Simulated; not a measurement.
{"formula": "Ca3In2As4", "space_group": "Pnnm", "property": "Seebeck coefficient against doping and temperature", "of": {"carriers": "holes"}, "method": {"name": "Boltzmann equation at a constant relaxation time, on r²SCAN's bands with spin–orbit coupling and without rVV10", "program": "The DFT code and BoltzTraP2 26.3.1", "known_error": "In our tests on 18 doped crystals with gaps under 1 eV in r²SCAN, it missed 76 measured coefficients by 24 μV/K in the median, and nine in ten by under 100. Our checks add no k-points between the lines that a note describes, so a value can occasionally be off by several times what they show, above all where many bands cross near an edge, as in a supercell."}, "notes": ["Each mass is that of one parabolic band with as many holes and the same conductivity or Seebeck coefficient. Those are of the holes alone, and count the undoped crystal's own among them.", "The values without an axis are for grains of all orientations side by side.", "While one sign of carrier conducts, the coefficient depends on how the relaxation time changes with energy, and not on its length. The second set of values has scattering in proportion to the density of states, which in doped crystals missed measurements by more, nearly always falling short, and sometimes had the wrong sign.", "Doping only moves the Fermi level in the static crystal's bands, which is crude at 10²¹ per cm³. Phonon drag and polarons are left out, and whether the crystal can be so doped or so heated isn't calculated."], "caution": "Some of these results are doubtful; see the notes after them.", "values": {"net_doping_per_cm3": [1e+18, 1e+19, 1e+20, 1e+21], "seebeck_coefficient_microvolt_per_K": {"300 K": [337, 162, 68, 32], "600 K": [460, 272, 129, 59], "900 K": [292, 347, 184, 84]}, "seebeck_coefficient_with_scattering_by_density_of_states_microvolt_per_K": {"300 K": [264, 93, 10, 14], "600 K": [365, 180, 40, 18], "900 K": [-19, 234, 80, 21]}, "seebeck_coefficient_by_axis_microvolt_per_K": {"a": {"300 K": [326, 148, 54, 28], "600 K": [440, 252, 116, 54], "900 K": [408, 332, 174, 76]}, "b": {"300 K": [357, 184, 78, 15], "600 K": [480, 290, 126, null], "900 K": [340, 345, 167, null]}, "c": {"300 K": [365, 191, 85, 42], "600 K": [498, 311, 156, 75], "900 K": [72, 383, 220, 106]}}, "conductivity_over_relaxation_time_1e18_per_ohm_m_s": {"300 K": [0.097, 0.84, 5.3, 26], "600 K": [0.067, 0.63, 4.8, 26], "900 K": [0.074, 0.5, 4.2, 26]}, "conductivity_over_relaxation_time_by_axis_1e18_per_ohm_m_s": {"a": {"300 K": [0.19, 1.6, 7.7, 39], "600 K": [0.12, 1.1, 7.0, 38], "900 K": [0.11, 0.79, 6.2, 36]}, "b": {"300 K": [0.053, 0.5, 4.3, 11], "600 K": [0.045, 0.43, 3.7, null], "900 K": [0.05, 0.35, 3.0, null]}, "c": {"300 K": [0.042, 0.4, 3.8, 29], "600 K": [0.038, 0.38, 3.5, 29], "900 K": [0.067, 0.35, 3.3, 29]}}, "undoped_seebeck_coefficient_microvolt_per_K": {"300 K": -421, "600 K": -227, "900 K": -152}, "undoped_seebeck_coefficient_with_scattering_by_density_of_states_microvolt_per_K": {"300 K": -915, "600 K": -470, "900 K": -295}, "undoped_seebeck_coefficient_by_axis_microvolt_per_K": {"a": {"300 K": -46, "600 K": 19, "900 K": 126}, "b": {"300 K": -605, "600 K": -215, "900 K": -56}, "c": {"300 K": -837, "600 K": -498, "900 K": -399}}, "undoped_conductivity_over_relaxation_time_1e18_per_ohm_m_s": {"300 K": 3.2e-06, "600 K": 0.0041, "900 K": 0.062}, "undoped_conductivity_over_relaxation_time_by_axis_1e18_per_ohm_m_s": {"a": {"300 K": 4.4e-06, "600 K": 0.0049, "900 K": 0.063}, "b": {"300 K": 2.4e-06, "600 K": 0.0028, "900 K": 0.038}, "c": {"300 K": 2.9e-06, "600 K": 0.0045, "900 K": 0.085}}, "undoped_carriers_of_each_sign_per_cm3": {"300 K": 10000000000000.0, "600 K": 1.9e+16, "900 K": 4.4e+17}, "fermi_level_below_the_valence_band_top_eV": {"300 K": [-0.04, 0.04, 0.17, 0.45], "600 K": [-0.15, -0.02, 0.14, 0.45], "900 K": [-0.28, -0.11, 0.1, 0.43]}, "conductivity_mass_in_electron_masses": {"300 K": [0.29, 0.33, 0.54, 1.1], "600 K": [0.42, 0.44, 0.59, 1.1], "900 K": [0.55, 0.57, 0.68, 1.1]}, "seebeck_mass_in_electron_masses": {"300 K": [0.29, 0.32, 0.5, 1.1], "600 K": [0.39, 0.41, 0.53, 0.99], "900 K": [0.5, 0.51, 0.6, 0.98]}, "highest_power_factor_over_relaxation_time_1e10_W_per_m_K2_s": {"300 K": 2.6, "600 K": 9.0, "900 K": 18}, "doping_at_that_power_factor_per_cm3": {"300 K": 1e+21, "600 K": 1e+21, "900 K": 1e+21}, "seebeck_coefficient_at_that_power_factor_microvolt_per_K": {"300 K": 32, "600 K": 59, "900 K": 84}, "with_a_coefficient_of_at_least_100_microvolt_per_K": {"highest_power_factor_over_relaxation_time_1e10_W_per_m_K2_s": {"300 K": 2.3, "600 K": 8.2, "900 K": 18}, "doping_at_that_power_factor_per_cm3": {"300 K": 2e+19, "600 K": 2e+20, "900 K": 6e+20}, "seebeck_coefficient_at_that_power_factor_microvolt_per_K": {"300 K": 135, "600 K": 100, "900 K": 100}}, "gap_of_these_bands_eV": 0.63}, "structure": {"cell": {"a": 6.606, "b": 16.095, "c": 4.314}, "sites": [["Ca", "2a", 0, 0, 0], ["Ca", "4g", 0.2779, 0.1954, 0], ["In", "4g", 0.14, 0.4117, 0], ["As", "4g", 0.2289, 0.827, 0], ["As", "4g", 0.2576, 0.5708, 0]], "relaxed_in": "r²SCAN+rVV10", "starting_structure": "a calculated one from the Materials Project"}, "ground_state": {"method": "r²SCAN+rVV10", "program": "dft", "energy_above_hull_meV_per_atom": 0, "magnetic_order": "none"}, "notes_on_the_results": {"notes": ["The undoped crystal's own electrons and holes change the coefficient by 10 μV/K or more up to 10¹⁸ per cm³ at 900 K, and the second set's often at heavier doping and lower temperature too. Those values hang on the gap, and on giving electrons and holes the same relaxation time. r²SCAN usually makes a gap too narrow. HSE06 gives these bands a gap of 0.82 eV.", "The bands have a gap of 0.63 eV, against a gap of 0.68 eV without spin–orbit coupling.", "The sums count the calculated bands' states within 1.2 eV of the band edges, with BoltzTraP2's limit on the Fermi function's argument (fd._FD_XMAX) set to 60. For the second set, our script finds the mean squared velocity at each energy in bins of 0.005 meV, on up to eight randomly shifted k-meshes.", "BoltzTraP2 interpolated the bands from 287 k-points that symmetry leaves distinct, and misses further points near the edges by about 1 meV. The crystal's lattice planes lie up to 16.1 Å apart, so each k-point near a band edge was put on a line of 16 across the zone, at right angles to those planes. As a check, the sums were repeated with lines of half as many, and with a Fourier series that is smoother from one line to the next, each time with other random shifts. That changes the given tables of Seebeck coefficients and conductivities by 5% or less, with a coefficient's size taken as at least 86 μV/K and at most 500. Any that it changes by over 5%, or doesn't give, is null, as is an axis's coefficient wherever its conductivity is. So is any mass or power factor that rests on one, or itself changes by over 10%, or whose best doping isn't settled.", "The undoped values hang on the gap, and the coefficient above all on the assumption that electrons and holes have the same relaxation time. At 300 and 600 K they hold only for a perfect crystal, since a real one's defects can outnumber so few carriers.", "The highest power factor is sought among the dopings of 10¹⁷ to 10²¹ per cm³ that give the coefficient the carriers' own sign, and leave the Fermi level within 0.5 eV of the gap. At 300, 600 and 900 K it is still rising at one of those limits. At 300, 600 and 900 K its coefficient is under 100 μV/K in size, so the carriers' own conduction of heat would leave a poor thermoelectric.", "The remaining notes are on the crystal's structure and ground state.", "Learned potentials relaxed some other structures of this formula and put them higher, and DFT didn't calculate them, so one may still be lower.", "At its size, the gap in r²SCAN+rVV10 is typically 20 to 40% too narrow, by our tests, and can be under half the real one."]}, "run_times": {"this_property": ["r²SCAN single point, 2 runs (18 atoms): 15 s (24 k-points) and 22 s (84 k-points) on 4 vCPUs (AMD EPYC).", "r²SCAN single point with band energies (18 atoms, 48 k-points, bands at 90 k-points): 24 s on 16 vCPUs (AMD EPYC).", "r²SCAN single point with band energies (18 atoms, 48 k-points, bands at 4 k-points): 20 s on 4 vCPUs (AMD EPYC).", "r²SCAN+SOC single point with band energies, 4 runs (18 atoms, 48 k-points): from 31 s (bands at 9 k-points) to 58 s (bands at 47 k-points) on 16 vCPUs (AMD EPYC), summing to 3.1 min.", "r²SCAN+SOC single point with band energies, 2 runs (18 atoms, 48 k-points): 3.9 min (bands at 101 k-points) and 5.0 min (bands at 100 k-points) on 16 vCPUs (Intel Xeon).", "BoltzTraP2, band interpolation and Boltzmann transport, 3 runs (18 atoms, 12 bands): from 16 s to 20 s (both of those: 287 irreducible k-points) on 4 vCPUs (AMD EPYC), summing to 53 s.", "Together these used 3.4 vCPU-hours."]}}